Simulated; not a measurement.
{"material": "amorphous LaAlO₃", "defect": "Hf in place of La", "method": "These results are calculated by density functional theory, in the hybrid HSE06 unless a key names another functional. The film is modelled by 6 periodic cells, with no surface, which were chosen from 8 for a low energy and a wide gap. First the learned potential PET-MAD-S 1.6 quenched them from the melt at about 60 K/ps, with springs to keep hot anions from pairing. r²SCAN then aged each by keeping whichever of over 100 local disturbances lowered it, and r²SCAN+rVV10 relaxed it to zero stress. Plain r²SCAN then relaxed its atoms once more. Each site is a random La atom of a cell. The film only relaxes about the defect, and isn't melted or annealed with it, so an impurity that was there during growth may be bonded otherwise. Our plane-wave PAW DFT code relaxed each charge at fixed volume and spin, first in r²SCAN (500 eV) from distorted starts and from the neighbouring charges' structures, and then in HSE06 (450 eV) from the best of those, at the k-point (¼, ¼, ¼), with Γ too for the band edges. Spin–orbit coupling and zero-point motion are left out. Charged cells have Kumagai and Oba's correction, and vertical levels that of Gake et al., both in our own code, with the film's dielectric constants from perturbation theory in r²SCAN, at Γ in one to three of its cells.", "known_error": "In our tests, mostly on vacancies, H and main-group guests in oxides and nitrides, a site's thermodynamic level in HSE06 moved by 0.05 eV in VASP at the same structures (root mean square), by 0.2 in a cell four times as large, and by 0.2 with 60% more starts, which moved a mean of six sites by 0.1. Most hardly moved, and a few by 1 eV or more. Those starts moved HSE06's vertical levels by 0.4 eV, and formation energies in both HSE06 and r²SCAN by 0.2, apart from two sites in Si₃N₄. Where we compared them, HSE06's gaps of such cells lay from about 1.5 eV under measured ones (SiO₂ and AlN) to about 1 over (Nb₂O₅), so whether a level near an edge is in a real film's gap isn't settled.", "check_against_measurements": "In HSE06, eleven vertical levels in amorphous oxides were 0.9 eV from measured absorption, photoemission and detrapping energies (root mean square), which misses our bar of 0.6, though an absorption also has the attraction that these leave out. The error in a change was 1.2 eV, against 2.1 for predicting none. HSE06's thermodynamic levels in two silicate glasses failed against redox potentials in melts: under 80% of pairs were in order, and changes were worse than predicting none. A melt compensates each charge and these cells don't, and the errors follow the defect's charge, by about 1 eV for each unit.", "definitions": "A level is the Fermi level at which two relaxed charges are equal in energy, whatever barrier lies between them. A vertical level keeps the atoms of its first charge, and has no attraction between electron and hole. Each method's edges are its own highest filled and lowest empty levels of the same cell with nothing added. They can be tail states, and they and the film's own traps can lie on the miscoordinated atoms that a fast quench leaves. U is the level at which a charge gains an electron less that at which it loses one. It is given only at sites where every carrier is on or beside the defect, and the spin on the Hf changes in both steps with no bond between anions made or broken, so its mean needn't be the difference of the mean levels. A carrier counts as spread if under about half of it lies in a sphere of 15 atoms' volume. So small a cell can't hold a shallow, hydrogen-like state. A state with no unpaired electron is spin-restricted. Each method has its own state of each charge, which is the lowest that it found, except that one with a spread carrier has to be 0.7 eV lower to count, and one with a carrier trapped elsewhere 0.5 eV. Charges that weren't tried can be lower, as the film itself can trap further carriers. A bond is any contact within 0.45 Å of the covalent radii's sum that no third atom bridges at over 80°. Formation energies have the Fermi level at the method's own valence edge, and exchange atoms with hcp Hf and double hcp La. They leave out what the glass itself gained, where undoing the defect shows a gain. If the Hf held all the change, its formal valence would be the charge plus 3. An atom's spin or share is that in its Voronoi cell.", "charges_tried": ["+1", "0", "−1"], "site": "5 of 6", "place_angstrom": [5.9, 10.49, 5.09], "bonds_of_the_La_that_was_there_in_r2scan": "O at 2.29, O at 2.45, O at 2.46, O at 2.51, O at 2.57, O at 2.74, O at 2.86, O at 3.06 Å", "the_host_cells_atoms_by_number_of_bonds_in_r2scan": {"Al": {"4": 17, "5": 4}, "La": {"5": 2, "6": 3, "7": 13, "8": 3}, "O": {"3": 23, "4": 38, "5": 2}}, "structure_before_relaxing_made_from_the_r2scan_host": {"lattice_angstrom": [[12.096, -0.073, 0.108], [-0.079, 11.02, -0.047], [0.104, -0.046, 11.244]], "positions_angstrom": {"Al1": [0.77, 8.32, 5.55], "Al2": [2.89, 8.77, 4.11], "Al3": [4.6, 5.72, 1.09], "Al4": [5.71, 1.34, 2.55], "Al5": [9.34, 0.6, 2.74], "Al6": [5.94, 9.63, 8.11], "Al7": [11.64, 0.06, 6.78], "Al8": [9.26, 5.46, 4.61], "Al9": [7.1, 4.08, 8.03], "Al10": [11.42, 5.72, 6.35], "Al11": [1.93, 6.3, 7.54], "Al12": [6.08, 7.78, 10.46], "Al13": [5.08, 6.49, 6.6], "Al14": [11.59, 6.5, 3.32], "Al15": [3.02, 8.82, 7.15], "Al16": [7.51, 5.33, 10.33], "Al17": [8.92, 10.6, 7.87], "Al18": [7.37, 9.77, 1.69], "Al19": [12.08, 1.27, 9.54], "Al20": [9.85, -0.16, 10.96], "Al21": [2.77, 9.16, 10.23], "La22": [2.31, 1.0, 4.18], "La23": [10.64, 4.57, 9.66], "La24": [2.7, 2.01, 0.45], "La25": [9.86, 9.1, 4.39], "La26": [9.48, 7.28, 0.85], "La27": [8.74, 2.22, 5.39], "La28": [1.43, 6.04, 11.43], "La29": [11.6, 3.18, 2.11], "La30": [7.63, 3.83, 2.19], "La31": [2.76, 5.39, 3.71], "La32": [8.23, 7.25, 7.61], "La33": [3.66, 0.78, 8.26], "La34": [4.22, 4.38, 9.4], "La35": [6.47, 6.92, 3.92], "La36": [6.75, 1.45, 10.27], "La37": [4.19, 9.48, 1.5], "La38": [0.3, 10.07, 1.31], "La39": [1.32, 3.11, 7.17], "La40": [5.02, 3.24, 5.57], "La41": [11.62, 8.39, 9.1], "O42": [11.49, 2.68, 8.63], "O43": [7.3, 10.29, 7.16], "O44": [4.6, 9.65, 7.0], "O45": [2.32, 9.49, 5.63], "O46": [11.35, 8.01, 2.48], "O47": [9.45, 2.34, 2.91], "O48": [8.75, 7.04, 5.16], "O49": [3.62, 3.14, 7.52], "O50": [7.16, 2.69, 7.01], "O51": [4.24, 8.27, 10.6], "O52": [6.11, 10.66, 2.53], "O53": [11.71, 9.58, 5.78], "O54": [2.76, 3.28, 4.66], "O55": [4.47, 2.16, 10.04], "O56": [4.62, 8.75, 3.91], "O57": [11.27, 0.91, 11.1], "O58": [-0.23, -0.1, 8.42], "O59": [3.54, 6.91, 1.84], "O60": [8.41, 5.06, 8.61], "O61": [12.29, 3.92, 11.41], "O62": [4.32, 0.97, 5.65], "O63": [11.53, 6.98, 5.07], "O64": [2.51, 9.65, 8.6], "O65": [7.77, 4.57, 4.43], "O66": [1.98, 5.44, 9.04], "O67": [6.65, 3.78, 9.73], "O68": [1.1, 1.65, 2.17], "O69": [12.77, 1.2, 6.09], "O70": [11.29, 6.51, 10.73], "O71": [5.56, -0.17, 9.3], "O72": [1.31, 8.35, 10.8], "O73": [10.83, -0.25, 2.89], "O74": [5.66, 6.04, -0.34], "O75": [2.19, 9.79, 2.88], "O76": [5.73, 5.24, 2.34], "O77": [1.04, 5.3, 6.37], "O78": [2.63, 10.62, 0.06], "O79": [8.4, 11.07, 4.15], "O80": [8.85, 0.26, 9.56], "O81": [6.43, 9.0, 0.47], "O82": [10.46, 9.27, 11.1], "O83": [8.1, 8.48, 2.64], "O84": [10.34, 4.51, 5.63], "O85": [10.87, 6.28, 7.9], "O86": [10.03, 5.63, 3.01], "O87": [1.72, 1.71, 9.43], "O88": [9.61, 9.0, 7.96], "O89": [6.29, 7.61, 6.07], "O90": [1.84, 7.41, 4.37], "O91": [8.64, 4.79, 0.24], "O92": [3.54, 7.05, 7.26], "O93": [5.81, 5.16, 7.52], "O94": [4.0, 1.18, 2.36], "O95": [3.38, 4.54, 0.5], "O96": [6.25, 8.08, 8.74], "O97": [9.91, 0.51, 6.69], "O98": [7.94, 7.06, 10.34], "O99": [1.18, 7.84, 7.22], "O100": [4.66, 5.67, 5.09], "O101": [8.62, 0.02, 1.17], "O102": [6.44, 2.14, 1.2], "O103": [12.73, 5.33, 2.68], "O104": [6.43, 2.05, 4.0], "Hf105": [5.9, 10.49, 5.09]}}, "gap_in_hse06_ev": 5.19, "gap_in_r2scan_ev": 4.09, "levels": [{"charges": "+1/0", "above_valence_edge_in_hse06_ev": 4.24, "below_conduction_edge_in_hse06_ev": 0.96, "above_valence_edge_in_r2scan_ev": 3.47}, {"charges": "0/−1", "above_valence_edge_in_hse06_ev": 4.95, "below_conduction_edge_in_hse06_ev": 0.24, "above_valence_edge_in_r2scan_ev": 4.2}], "vertical_levels": [{"from_charge": "+1", "to_charge": "0", "above_valence_edge_in_hse06_ev": 5.54, "below_conduction_edge_in_hse06_ev": -0.34, "notes_on_hse06": ["Here it lies within the conduction band."]}, {"from_charge": "0", "to_charge": "+1", "above_valence_edge_in_hse06_ev": 2.99, "below_conduction_edge_in_hse06_ev": 2.2}, {"from_charge": "−1", "to_charge": "0", "above_valence_edge_in_hse06_ev": 3.69, "below_conduction_edge_in_hse06_ev": 1.5}], "u_by_charge_in_hse06_ev": {"0": 0.71}, "states_in_hse06": [{"charge": "+1", "unpaired_electrons": 0, "lowest_of_the_charges_tried_at_fermi_levels": "below 4.24 eV", "formation_energy_in_r2scan_ev": -1.07, "correction_included_in_hse06_ev": 0.12, "bonds_of_the_added_Hf": "O at 1.89, O at 2.02, O at 2.08, O at 2.30, O at 2.30, O at 2.84 Å", "unpaired_electrons_tried_in_either_method": [0], "starts": {"HSE06": 3, "r²SCAN": 8}, "largest_force_ev_per_angstrom": 0.022, "relaxed_positions_of_atoms_that_moved_over_0.15_angstrom": {"Al4": [5.72, 1.25, 2.78], "Al14": [11.75, 6.47, 3.28], "Al18": [7.37, 9.75, 1.86], "La24": [2.72, 2.03, 0.63], "La25": [9.71, 9.18, 4.7], "La28": [1.23, 6.1, 11.47], "La33": [3.49, 0.78, 8.62], "La35": [6.53, 6.79, 3.87], "O43": [7.2, 10.32, 6.88], "O44": [4.64, 9.64, 6.82], "O46": [11.81, 7.69, 2.04], "O49": [3.61, 2.93, 7.58], "O52": [6.14, 10.55, 2.89], "O54": [2.88, 3.16, 4.67], "O55": [4.43, 2.19, 10.23], "O56": [4.65, 8.8, 4.11], "O59": [3.81, 7.07, 2.09], "O61": [12.11, 4.04, 11.44], "O62": [4.68, 0.68, 5.14], "O64": [2.67, 9.56, 8.56], "O65": [7.85, 4.66, 4.26], "O70": [11.22, 6.54, 10.57], "O71": [5.58, -0.05, 9.15], "O73": [10.8, -0.55, 2.93], "O86": [10.13, 5.74, 2.96], "O87": [1.64, 1.77, 9.66], "O88": [9.53, 9.02, 7.74], "O95": [3.32, 4.72, 0.61], "O96": [6.32, 8.25, 8.78], "O100": [4.72, 5.51, 5.08], "O102": [6.45, 1.88, 1.31], "O103": [12.81, 5.15, 2.78], "O104": [6.53, 2.27, 3.97], "Hf105": [5.72, 10.17, 5.13]}}, {"charge": "0", "unpaired_electrons": 1, "carriers": "on or beside the defect", "lowest_of_the_charges_tried_at_fermi_levels": "above 4.24 eV and below 4.95 eV", "formation_energy_in_r2scan_ev": 2.41, "bonds_of_the_added_Hf": "O at 2.02, O at 2.04, O at 2.11, O at 2.31, O at 2.37, O at 2.52 Å", "atoms_with_most_spin": [{"atom": "Hf105", "spin": 0.44}, {"atom": "La35", "spin": 0.13, "from_the_added_atom_angstrom": 3.4, "bonds": "O at 2.35, O at 2.46, O at 2.47, O at 2.49, O at 2.59, O at 2.62, O at 2.77 Å"}, {"atom": "La25", "spin": 0.11, "from_the_added_atom_angstrom": 3.9, "bonds": "O at 2.33, O at 2.41, O at 2.46, O at 2.49, O at 2.60, O at 2.98, O at 3.01 Å"}], "unpaired_electrons_tried_in_either_method": [1], "starts": {"HSE06": 2, "r²SCAN": 8}, "largest_force_ev_per_angstrom": 0.014, "relaxed_positions_of_atoms_that_moved_over_0.15_angstrom": {"Al2": [2.79, 8.65, 3.98], "Al3": [4.57, 5.88, 1.07], "Al4": [5.67, 1.14, 3.04], "Al8": [9.46, 5.56, 4.49], "Al14": [12.02, 6.58, 3.38], "La24": [2.73, 2.07, 0.67], "La25": [9.6, 9.27, 4.64], "La26": [9.63, 7.22, 0.95], "La28": [1.33, 6.14, 11.54], "La29": [11.6, 3.33, 2.23], "La30": [7.44, 3.7, 2.13], "La31": [3.0, 5.28, 3.66], "La33": [3.5, 0.74, 8.71], "La35": [6.66, 6.84, 3.94], "La36": [6.72, 1.39, 10.49], "La40": [5.09, 3.09, 5.69], "O43": [7.23, 10.29, 6.93], "O46": [11.92, 7.73, 2.06], "O47": [9.52, 2.34, 2.78], "O49": [3.64, 2.85, 7.59], "O50": [7.24, 2.84, 6.98], "O52": [6.17, 10.44, 2.89], "O54": [3.0, 3.16, 4.61], "O55": [4.47, 2.17, 10.28], "O56": [4.54, 8.63, 4.06], "O59": [3.55, 7.05, 1.9], "O61": [12.15, 4.07, 11.5], "O62": [4.89, 0.63, 4.83], "O64": [2.65, 9.53, 8.56], "O65": [7.97, 4.74, 4.13], "O73": [10.81, -0.48, 2.86], "O78": [2.74, 10.66, -0.09], "O79": [8.49, 11.23, 4.08], "O83": [8.27, 8.41, 2.58], "O86": [10.38, 5.78, 3.0], "O87": [1.65, 1.8, 9.67], "O90": [1.65, 7.35, 4.21], "O93": [5.75, 5.16, 7.67], "O96": [6.32, 8.24, 8.78], "O100": [4.82, 5.47, 5.14], "O102": [6.38, 1.78, 1.45], "O103": [12.98, 5.19, 2.8], "O104": [6.58, 2.38, 4.0], "Hf105": [5.76, 9.89, 5.1]}}, {"charge": "−1", "unpaired_electrons": 0, "carriers": "on or beside the defect", "lowest_of_the_charges_tried_at_fermi_levels": "above 4.95 eV", "formation_energy_in_r2scan_ev": 6.61, "correction_included_in_hse06_ev": 0.07, "bonds_of_the_added_Hf": "O at 2.11, O at 2.13, O at 2.16, O at 2.23, O at 2.29, La at 3.65 Å", "other_minima": [{"uncorrected_energy_over_this_in_hse06_ev": 0.12, "unpaired_electrons": 2, "carriers": "some trapped elsewhere in the film"}, {"uncorrected_energy_over_this_in_hse06_ev": 0.28, "unpaired_electrons": 0}], "unpaired_electrons_tried_in_either_method": [0, 2], "starts": {"HSE06": 4, "r²SCAN": 14}, "largest_force_ev_per_angstrom": 0.041, "relaxed_positions_of_atoms_that_moved_over_0.15_angstrom": {"Al2": [2.77, 8.61, 3.91], "Al3": [4.48, 5.87, 0.92], "Al4": [5.51, 1.22, 2.87], "Al6": [6.1, 9.86, 7.9], "Al7": [11.79, 0.12, 6.79], "Al8": [9.44, 5.62, 4.49], "Al9": [7.03, 4.04, 8.2], "Al12": [6.19, 7.96, 10.43], "Al13": [5.05, 6.13, 6.6], "Al14": [12.04, 6.61, 3.39], "Al15": [3.52, 8.82, 6.84], "Al16": [7.43, 5.42, 10.45], "Al17": [9.03, 10.71, 7.79], "Al21": [2.87, 9.0, 10.07], "La23": [10.49, 4.56, 9.76], "La24": [2.62, 2.09, 0.63], "La25": [9.75, 9.22, 4.71], "La26": [9.59, 7.23, 1.01], "La27": [8.76, 2.48, 5.32], "La28": [1.31, 6.13, 11.53], "La29": [11.56, 3.34, 2.28], "La30": [7.32, 3.83, 2.21], "La31": [3.1, 5.34, 3.53], "La33": [3.4, 0.69, 8.69], "La34": [4.14, 4.21, 9.49], "La35": [6.51, 7.16, 4.03], "La36": [6.67, 1.35, 10.49], "La39": [1.23, 3.17, 7.36], "La40": [5.04, 2.95, 5.65], "O43": [7.46, 10.46, 6.9], "O44": [5.0, 9.74, 6.54], "O45": [2.43, 9.28, 5.53], "O46": [11.89, 7.77, 2.06], "O49": [3.52, 2.75, 7.52], "O50": [7.31, 2.89, 6.99], "O51": [4.38, 8.32, 10.58], "O52": [6.16, 10.58, 2.79], "O53": [11.86, 9.69, 5.74], "O54": [3.09, 3.14, 4.27], "O55": [4.4, 2.07, 10.26], "O56": [4.4, 8.19, 3.64], "O58": [-0.07, -0.06, 8.43], "O59": [3.22, 6.95, 1.48], "O60": [8.22, 5.19, 8.76], "O61": [12.07, 4.02, 11.52], "O62": [4.71, 0.67, 4.6], "O64": [2.97, 9.39, 8.37], "O65": [7.99, 4.7, 4.22], "O66": [2.1, 5.37, 8.92], "O67": [6.67, 3.65, 9.89], "O69": [12.97, 1.26, 6.17], "O71": [5.62, 0.07, 8.99], "O72": [1.35, 8.28, 10.49], "O73": [10.7, -0.47, 2.94], "O74": [5.58, 6.07, -0.48], "O76": [5.5, 5.46, 2.29], "O78": [2.64, 10.59, -0.25], "O81": [6.39, 9.29, 0.44], "O85": [10.72, 6.19, 7.89], "O86": [10.36, 5.82, 3.01], "O87": [1.6, 1.9, 9.66], "O88": [9.67, 9.08, 7.71], "O89": [6.35, 7.16, 6.29], "O90": [1.58, 7.36, 4.16], "O92": [3.56, 7.01, 7.0], "O93": [5.56, 4.89, 7.71], "O94": [3.92, 0.94, 2.12], "O96": [6.49, 8.42, 8.75], "O97": [10.07, 0.6, 6.64], "O98": [7.87, 7.16, 10.56], "O99": [0.99, 7.74, 7.23], "O100": [4.76, 5.29, 5.13], "O102": [6.25, 1.98, 1.39], "O103": [12.95, 5.19, 2.79], "O104": [6.54, 2.34, 3.93], "Hf105": [6.4, 10.66, 5.06]}}]}